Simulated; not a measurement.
{"formula": "Sb2Se3", "space_group": "Pnma", "property": "a dopant's or impurity's charge states, levels and formation energy", "of": {"defect": "Sn on Sb's site", "site": ["Sb", "4c", 0.3552, 0.25, 0.9615]}, "series": ["Guests on Sb's site in Sb2Se3 (Pnma)", "Sn on Sb's site in different crystals"], "results": {"r²SCAN+rVV10": {"method": {"name": "r²SCAN+rVV10 supercell at one k-point, searched from several starting structures in PBEsol, corrected for its size, and set against HSE06's band edges, with the energies of the states that are stable or nearly so from a larger supercell of 120 atoms at four k-points", "program": "VASP 6.6.1 for the supercells and the alignment of the band edges, and our DFT code for the host's permittivities, gap in HSE06 and competing phases, with our own scripts for the search, the relaxations and the size correction", "known_error": "As it's run here, 23 levels of single acceptors were 0.20 eV from measured ones on average, or 48% of their mean depth, and mostly too deep. It gave no value for 1 more, which may be the harder ones. The tests of the method as it's run here weren't blind: the calculation, and our rules for which values count, were refined after results on those cases had been seen, though nothing was fitted to them. With earlier builds and no larger supercell, a blind test missed our pass mark on 15 acceptors, whose depths were 0.20 eV from measured ones on average (75% of the mean depth), and mostly too large. Formation energies were checked only for 8 interstitial 3d metals in Si, and were 0.43 eV (16%) from measured ones on average, and mostly too low.", "formation_energies": "They are VASP's, all shifted by under 0.01 eV, which is our DFT code's difference from it on single points at a charge of −1, each with its own elements. That is because VASP's PAW files here are lighter."}, "values": {"host_band_gap_in_HSE06_eV": 1.41, "stable_charges": null, "transition_levels": [{"charges": "0/-1", "above_valence_band_eV": null, "below_conduction_band_eV": null}], "formation_energy_with_fermi_level_at_valence_band_top_eV": {"0": null, "-1": 0.98}, "formation_energy_with_fermi_level_in_mid_gap_eV": 0.27, "growth_for_these_energies": {"favours_the_defect": "most", "chemical_potentials_from_elements_at_0_K_eV": {"Sn": -0.58, "Sb": -0.16}, "in_equilibrium_with": ["solid SnSe₂ from the Materials Project", "solid SnSe from the Materials Project"]}, "unpaired_electrons": {"0": 1, "-1": 0}}, "bader_charges": {"method": "Bader's partition of r²SCAN+rVV10's density in our DFT code, on VASP's structures and spins, in units of e. They are usually much smaller than formal charges.", "by_the_cell's_charge": {"+1": {"guest": 1.27, "atom_that_it_replaces": 1.0, "nearest_neighbours": [{"element": "Se", "count": 5, "mean_charge": -0.65, "in_the_perfect_crystal": -0.67}]}, "−1": {"guest": 0.93, "atom_that_it_replaces": 1.0, "nearest_neighbours": [{"element": "Se", "count": 5, "mean_charge": -0.73, "in_the_perfect_crystal": -0.67}]}}}, "second_code": {"method": "Our DFT code repeated the stable states in r²SCAN+rVV10 as single points on VASP's structures and spins, with its own PAW files and its own energies of the elements. It then searched each for a lower electronic state, with the spin free and the atoms held. The structures, the band edges, any change in a larger supercell and any hydrogen-like estimate are taken from the first calculation, so those aren't checked.", "formation_energy_from_the_elements_in_mid_gap": {"VASP_eV": -0.14, "dft_eV": -0.15, "difference_as_percent": -2.1}, "search_by_charge": {"+1": "It found no state more than 0.05 eV lower.", "−1": "It found no state more than 0.05 eV lower."}}}, "HSE06": {"method": {"name": "HSE06 supercell at one k-point, with the atoms relaxed from where r²SCAN+rVV10 left them after a search in PBEsol, and corrected for its size, with r²SCAN+rVV10's changes of energy in a larger supercell of 120 atoms at four k-points", "program": "Our DFT code, after the semilocal runs in VASP 6.6.1, with our own scripts for the search, the relaxations and the size correction", "known_error": "As it's run here, 22 levels of single acceptors were 0.12 eV from measured ones on average, or 29% of their mean depth. It gave no value for 2 more, which may be the harder ones. The tests of the method as it's run here weren't blind: the calculation, and our rules for which values count, were refined after results on those cases had been seen, though nothing was fitted to them."}, "values": {"host_band_gap_eV": 1.44, "stable_charges": [1, -1], "transition_levels": [{"charges": "+1/-1", "above_valence_band_eV": 0.5, "below_conduction_band_eV": 0.94}]}}, "DD-RSH-CAM": {"method": {"name": "DD-RSH-CAM supercell at one k-point, with the atoms relaxed from where r²SCAN+rVV10 left them after a search in PBEsol, and corrected for its size, with r²SCAN+rVV10's changes of energy in a larger supercell of 120 atoms at four k-points", "program": "Our DFT code, after the semilocal runs in VASP 6.6.1, with our own scripts for the search, the relaxations and the size correction", "known_error": "As it's run here, 20 levels of single acceptors were 0.53 eV from measured ones on average, or 122% of their mean depth, and mostly too deep. We count that as a miss. It gave no value for 4 more, which may be the harder ones. The tests of the method as it's run here weren't blind: the calculation, and our rules for which values count, were refined after results on those cases had been seen, though nothing was fitted to them."}, "values": {"host_band_gap_eV": 1.37, "stable_charges": [1, -1], "transition_levels": [{"charges": "+1/-1", "above_valence_band_eV": 0.47, "below_conduction_band_eV": 0.9}]}}}, "formation_energy_from_the_elements_in_mid_gap": {"about": "The guest comes from its element at 0 K, and any atom that it replaces returns to its own, so no compound limits their chemical potentials. The Fermi level is in the middle of HSE06's gap, and each method has its own lowest charge there. The elements have r²SCAN's structures and magnetic orders in each method, but for weak moments and moves worth under 0.05 eV, and any change that r²SCAN found in a larger supercell is added in each. Unless it's noted otherwise, the r²SCAN and rev-vdW-DF2 values are VASP's, shifted by our DFT code's difference from it on single points in r²SCAN. The HSE06 value comes from the same code and supercells as its levels, with no dispersion forces. The rev-vdW-DF2 value comes from single points in VASP on r²SCAN's structures and spins, at each charge within 0.5 eV of the lowest in r²SCAN. HSE06's and rev-vdW-DF2's formation energies haven't been checked against measurements.", "r²SCAN+rVV10": {"program": "VASP, shifted towards our DFT code", "charge": -1, "energy_eV": -0.15}, "HSE06": {"program": "our DFT code", "charge": -1, "energy_eV": -0.11, "by_charge_with_fermi_level_at_valence_band_top_eV": {"+1": -0.38, "−1": 0.61}}, "rev-vdW-DF2": {"program": "VASP, shifted towards our DFT code", "charge": -1, "energy_eV": -0.18}, "agreement": {"on_the_sign": "they agree", "spread_eV": 0.07, "spread_as_percent_of_the_mean_size": 48}}, "explaining_quantities": {"about": "These are for the first supercell, and the charges that came out stable, except those whose energy is only an estimate. Each functional relaxes from the last one's structure, and stops once it's predicted to gain under 8 meV more (16 in r²SCAN, after its first step), so distances may be a few hundredths of an Å off its own minimum, or still the last one's. One k-point can split bonds that should be equal, by as much as 6% for a soft centre in a narrow gap, and so a splitting of that size doesn't show a real distortion. A guest's move off its site may be false too. Orbitals are Kohn–Sham ones at the supercell's one k-point, which misses the band edges, and count from that functional's own valence-band top with no correction for the cell's charge, so they aren't transition levels. The nearest atoms needn't all be bonded.", "host_band_edges_on_r²SCAN+rVV10's_structure_with_the_mean_potentials_aligned": {"r²SCAN+rVV10": {"valence_band_top_eV": 0.0, "conduction_band_bottom_eV": 1.09}, "HSE06": {"valence_band_top_eV": -0.21, "conduction_band_bottom_eV": 1.21}}, "host_static_permittivity_in_r²SCAN_principal_values": [12.8, 101.4, 108.6], "r²SCAN+rVV10": {"moments_and_shares": "within VASP's atomic spheres", "nearest_atoms_of_the_replaced_atom_Å": {"Se": [2.6, 2.8, 2.81, 2.99, 3.01]}, "by_charge": {"+1": {"is_settled": false, "nearest_atoms_Å": {"Se": [2.54, 2.68, 2.69, 2.76, 2.78]}, "guest_off_its_site_Å": 0.53, "largest_move_of_a_host_atom_Å": 0.46, "the_cell's_moment_μB": 0, "highest_filled_orbital": {"eV": -0.07, "percent_on_the_guest": 0}, "lowest_empty_orbital": {"eV": 0.68, "percent_on_the_guest": 30}}, "-1": {"is_settled": false, "no_atom_moved_in_this_functional": true, "nearest_atoms_Å": {"Se": [2.74, 2.92, 2.93, 3.03, 3.05, 3.38, 3.41]}, "largest_move_of_a_host_atom_Å": 0.1, "the_cell's_moment_μB": 0, "highest_filled_orbital": {"eV": 0.06, "percent_on_the_guest": 19}, "lowest_empty_orbital": {"eV": 1.36, "percent_on_the_guest": 1}}}}, "HSE06": {"moments_and_shares": "Hirshfeld's and Voronoi's, in our DFT code", "nearest_atoms_of_the_replaced_atom_Å": {"Se": [2.58, 2.79, 2.8, 2.97, 2.99]}, "by_charge": {"+1": {"nearest_atoms_Å": {"Se": [2.52, 2.67, 2.67, 2.74, 2.75]}, "guest_off_its_site_Å": 0.56, "largest_move_of_a_host_atom_Å": 0.51, "the_cell's_moment_μB": 0, "highest_filled_orbital": {"eV": -0.08, "percent_on_the_guest": 0}, "lowest_empty_orbital": {"eV": 1.16}}, "-1": {"nearest_atoms_Å": {"Se": [2.72, 2.93, 2.93, 3.02, 3.04]}, "largest_move_of_a_host_atom_Å": 0.11, "the_cell's_moment_μB": 0, "highest_filled_orbital": {"eV": 0.08, "percent_on_the_guest": 15}, "lowest_empty_orbital": {"eV": 1.81, "percent_on_the_guest": 0}}}}, "DD-RSH-CAM": {"moments_and_shares": "Hirshfeld's and Voronoi's, in our DFT code", "nearest_atoms_of_the_replaced_atom_Å": {"Se": [2.58, 2.79, 2.8, 2.98, 3.0]}, "by_charge": {"+1": {"nearest_atoms_Å": {"Se": [2.53, 2.67, 2.68, 2.75, 2.75]}, "guest_off_its_site_Å": 0.55, "largest_move_of_a_host_atom_Å": 0.5, "the_cell's_moment_μB": 0, "highest_filled_orbital": {"eV": -0.08, "percent_on_the_guest": 0}, "lowest_empty_orbital": {"eV": 1.08}}, "-1": {"nearest_atoms_Å": {"Se": [2.73, 2.93, 2.93, 3.02, 3.05, 3.4]}, "largest_move_of_a_host_atom_Å": 0.11, "the_cell's_moment_μB": 0, "highest_filled_orbital": {"eV": 0.08, "percent_on_the_guest": 15}, "lowest_empty_orbital": {"eV": 1.72, "percent_on_the_guest": 0}}}}}, "structure": {"host": {"relaxed_in": "r²SCAN+rVV10", "relaxed_by": "our DFT code", "cell": {"a": 12.011, "b": 3.989, "c": 11.609}, "sites": [["Sb", "4c", 0.0304, 0.25, 0.171], ["Sb", "4c", 0.3552, 0.25, 0.9615], ["Se", "4c", 0.0531, 0.25, 0.6286], ["Se", "4c", 0.2104, 0.25, 0.3061], ["Se", "4c", 0.3721, 0.25, 0.5542]], "starting_structure": "a measured one from the Crystallography Open Database"}, "defect_in_r²SCAN+rVV10": {"supercell_vectors_Å": [[0.0, 0.0, -11.609], [0.0, -11.966, 0.0], [-12.011, 0.0, 0.0]], "the_16_nearest_atoms_from_the_guest_by_charge_Å": {"+1, not settled": [["Se", 2.31, 0.0, -1.06], ["Se", -1.2, -1.88, -1.49], ["Se", -1.19, 1.87, -1.53], ["Se", 0.57, 1.84, 1.97], ["Se", 0.59, -1.85, 1.98], ["Sb", 3.09, -1.99, 1.07], ["Sb", 3.09, 2.01, 1.08], ["Sb", 0.98, 1.96, -3.2], ["Se", -3.16, 1.87, 1.31], ["Sb", 0.98, -2.01, -3.2], ["Sb", -0.49, 3.98, 0.22], ["Sb", -0.47, -4.0, 0.24], ["Se", -3.18, -2.11, 1.32], ["Se", 1.91, 4.0, -0.83], ["Se", 1.92, -4.01, -0.83], ["Se", -0.22, -0.03, -4.54]], "-1, not settled": [["Se", 2.48, 0.01, -1.17], ["Se", -0.69, -2.06, -1.96], ["Se", -0.71, 2.06, -1.96], ["Se", 1.29, -2.02, 1.86], ["Se", 1.3, 2.05, 1.86], ["Se", -2.56, 1.98, 0.97], ["Se", -2.56, -2.04, 0.97], ["Sb", 0.15, 3.98, -0.17], ["Sb", 0.15, -3.99, -0.18], ["Sb", 3.6, -1.94, 0.68], ["Sb", 3.6, 1.98, 0.68], ["Se", -1.59, 0.0, 3.86], ["Sb", 1.46, 1.97, -3.46], ["Sb", 1.47, -2.01, -3.46], ["Sb", -3.76, -0.03, 2.3], ["Sb", 2.33, 0.03, 4.11]]}}}, "notes": {"on all the methods": ["Charges from +1 to −1 were calculated, in a supercell of 60 atoms whose images lie 11.6 Å apart. There, at one mean-value k-point, away from Γ, VASP relaxed 53 defect structures with PBEsol, and then, with r²SCAN+rVV10, the best at each charge that the defect held. A relaxation stops, often at its first step in the second functional, once it is predicted to gain under 4 meV more in the first or 8 meV in the second (16 after its first step), and that gain is counted. One that runs out of steps may have up to 50 meV left. The size correction (after Kumagai and Oba) uses a static permittivity of 13 to 109 by axis. Of the structures in PBEsol, 12 began from random distortions on the reported site, at charges of +1, 0 and −1. Where PBEsol left other forms near the best there, the lowest few were relaxed in r²SCAN+rVV10 too. Last, four in PBEsol began from the best structure of a nearby charge. That stage found no clearly lower state that is counted. Each of two sites of Sb had its own search through the charges. The numbers here are for the site Sb2, on which the defect costs least in r²SCAN+rVV10, to within 0.05 eV, at a charge of +1.", "The levels on the other site are only for information, and are from r²SCAN+rVV10's energies in the first supercell, counted from HSE06's valence-band top. On Sb1 it costs 0.06 eV less in mid-gap, and has (+1/−1) at 0.35 eV.", "Only the nearest neighbours are listed, so longer bonds may be left out.", "An element's sites are numbered in the order in which the structure lists them.", "Every value leaves out spin–orbit coupling, which in r²SCAN+rVV10 narrows the host's gap by 0.09 eV (8%).", "The host was relaxed with its symmetry kept. On a coarser k-mesh that both codes took, VASP's gap with the supercell's PAW files differs from our DFT code's in HSE06 by −0.030 eV (−2.1%), and in DD-RSH-CAM by −0.054 eV (−4.0%). The conduction-band bottom is set by our DFT code's gap, so depths below it from VASP's cells would change by as much against VASP's own.", "DD-RSH-CAM's share of exact exchange comes from the electronic permittivity in r²SCAN, and wasn't made self-consistent. Fitted to the screening in the random-phase approximation on r²SCAN's bands, its inverse range is 1.19 Å⁻¹.", "The search can still miss a lower structure. In 91 settled defects of a random sample, twelve further random starting structures at each charge that they held lowered the least energy at some Fermi level by over 0.1 eV in 11, in r²SCAN's first supercell. The median of those falls was 0.4 eV (17% of the gap), and the largest 1.9 eV. Counting unstable charges too, 27 of 424 states fell by over 0.1 eV. This record's values include no such further random structures.", "To scale any error here, 0.1 eV is 7.1% of this crystal's gap in HSE06. The tests and other runs of ours that the methods' notes cite mostly used earlier builds of the programs."], "on r²SCAN+rVV10": ["Aligned by the mean electrostatic potential, HSE06's valence-band top lies 0.21 eV below r²SCAN+rVV10's, and its conduction-band bottom 0.12 eV above r²SCAN+rVV10's, whose gap is 1.09 eV with the supercell's settings. Unless it is said below, a deep level stays put while those edges move, so its depth changes by that edge's shift.", "With r²SCAN+rVV10, VASP also relaxed the states that are stable or nearly so in a larger supercell, of 120 atoms whose images lie 16.7 Å apart, and corrected them likewise. That changed their energies by −0.02 eV at +1, 0.00 eV at 0 and +0.01 eV at −1. In that cell they and the perfect crystal were last relaxed with four k-points in place of one, which by itself changed their energies by up to 0.01 eV, except that a state with a trapped or a widely spread carrier kept one, and takes that change from a state without it. The results include those changes, while the structures and the relaxation that follows a capture are the first cell's. Any other charge takes the change of the nearest one that was repeated. Counting from the valence-band top, the first cell alone gave (+1/−1) at 0.47 eV. Not all of that is settled.", "At a charge of −1, it has 5 Se at 2.74 to 3.05 Å, where Sb had 5 Se at 2.60 to 2.99 Å. At a charge of +1, it has 5 Se at 2.54 to 2.78 Å, where Sb had 5 Se at 2.60 to 2.99 Å, and lies 0.5 Å off the site.", "The following capture's numbers are only for information, and aren't settled, since the energy of one of its two charges isn't. At a charge of 0 the defect can capture an electron from the conduction-band bottom, which frees 1.19 eV. The atoms then move, by 5.8 amu^½ Å in mass-weighted distance, and give 0.34 eV to phonons, so the emission peaks at 0.85 eV. Of that relaxation, 0.09 eV is the correction for the cell's size, mostly for the ions' polarisation beyond it. The motion and its forces are only those within the cell. By the forces that set off that motion, the phonons' mean energy is 15 meV, and so the Huang–Rhys factor is 22. That makes the band 0.17 eV wide at half its height in the cold, and 0.32 eV at 300 K. The two states' parabolas cross 0.54 eV up, which is the classical barrier to capture without light. Any error in HSE06's gap passes into these energies. This capture is at the level (0/−1), 0.22 eV above the valence-band top and 1.19 eV below the conduction-band bottom. That isn't among the levels above, since the state at a charge of 0 misses being stable by 0.26 eV where it comes nearest. In that state, with one unpaired electron and 52% of the atoms' spin on one Sn and two Se, it has 5 Se at 2.64 to 2.95 Å, where Sb had 5 Se at 2.60 to 2.99 Å.", "The charge 0 misses being stable by 0.26 eV. But its hole is taken to move with the valence-band top from r²SCAN to HSE06, which adds 0.20 eV, while those at +1 aren't, in much the same structure. So it may be stable, and its energy and levels aren't settled. Whether a charge more positive than 0 is stable isn't known, since that turns on an energy that this method can't give.", "These numbers aren't settled, and are only for information. The charges that came out stable are +1 and −1. With the Fermi level at the valence-band top, the formation energy came out at 0.01 eV at a charge of +1 and 0.76 eV at 0. Counted from the valence-band top, the runs put the level (+1/−1) at 0.48 eV.", "With the Fermi level less than 0.43 eV below the conduction-band bottom its energy is below zero, so it would form until it had pushed the Fermi level back.", "The chemical potentials rest on energies at 0 K in r²SCAN+rVV10, by our DFT code, of the elements, the host and any competing phases, each relaxed within its symmetry and searched for lower magnetic states in small cells. Those phases were picked from lists of known and predicted crystals by earlier calculations and learned potentials' estimates, so one may have been missed. Unmeasured cells that seem to be only the host with a little of the guest weren't counted."], "on HSE06": ["Our DFT code then relaxed the perfect cell and three of the defect's structures in HSE06, on the same lattice but without dispersion forces. The perfect cell's atoms moved by up to 0.03 Å, which gained 0.14 eV, and the defect's structures were given the same moves beforehand. The valence-band top and the gap of 1.44 eV are HSE06's by our DFT code for the crystal's own cell, whose atoms were relaxed likewise, but on a k-mesh and with its symmetry kept. That widened the gap by 0.03 eV.", "At each structure's end our DFT code searched for a lower electronic state, with the net spin free. The atoms were held in that search, so it can miss a state that is lower only once they have moved. For the states that count it found none more than 0.03 eV lower.", "With r²SCAN+rVV10, VASP also relaxed the states that are stable or nearly so in a larger supercell, of 120 atoms whose images lie 16.7 Å apart, and corrected them likewise. That changed their energies by −0.02 eV at +1, 0.00 eV at 0 and +0.01 eV at −1. In that cell they and the perfect crystal were last relaxed with four k-points in place of one, which by itself changed their energies by up to 0.01 eV, except that a state with a trapped or a widely spread carrier kept one, and takes that change from a state without it. HSE06 wasn't run in that cell, and its energies at those charges are given the same changes. Any other charge takes the change of the nearest one that was repeated.", "As the Fermi level rises through the gap, the defect's charge goes from +1 to −1. (+1/−1) lies 0.50 eV above the valence-band top and 0.94 eV below the conduction-band bottom. It takes more than one electron at once (negative U), and there the charge 0 lies 0.11 eV higher.", "Counting from the valence-band top, the study from r²SCAN+rVV10's energies, in HSE06's gap of 1.41 eV on r²SCAN's structure, has (+1/−1) at 0.48 eV. Not all of that study's levels are settled.", "At a charge of −1, it has 5 Se at 2.72 to 3.04 Å, where Sb had 5 Se at 2.57 to 2.98 Å. At a charge of +1, it has 5 Se at 2.52 to 2.75 Å, where Sb had 5 Se at 2.57 to 2.98 Å, and lies 0.6 Å off the site.", "The defect's own relaxation in HSE06 gained 0.01 eV at +1, 0.01 eV at 0 and 0.01 eV at −1.", "The following capture's numbers are only for information, and aren't settled, since one of its two states isn't counted as stable. At a charge of 0 the defect can capture an electron from the conduction-band bottom, which frees 1.06 eV. The atoms then move, by 6.0 amu^½ Å in mass-weighted distance, and give 0.44 eV to phonons, so the emission peaks at 0.62 eV. Of that relaxation, 0.10 eV is the correction for the cell's size, mostly for the ions' polarisation beyond it. The motion and its forces are only those within the cell. By the forces that set off that motion, the phonons' mean energy is 16 meV, and so the Huang–Rhys factor is 27. That makes the band 0.20 eV wide at half its height in the cold, and 0.36 eV at 300 K. The two states' parabolas cross 0.22 eV up, which is the classical barrier to capture without light. Any error in HSE06's gap passes into these energies. This capture is at the level (0/−1), 0.38 eV above the valence-band top and 1.06 eV below the conduction-band bottom. That isn't among the levels above, since the state at a charge of 0 misses being stable by 0.11 eV where it comes nearest. In that state, with one unpaired electron and 51% of the atoms' spin on one Sn and two Se, it has 5 Se at 2.61 to 2.91 Å, where Sb had 5 Se at 2.57 to 2.98 Å."], "on DD-RSH-CAM": ["Our DFT code then relaxed the perfect cell and three of the defect's structures in DD-RSH-CAM, on the same lattice but without dispersion forces. The perfect cell's atoms moved by up to 0.03 Å, which gained 0.07 eV, and the defect's structures were given the same moves beforehand. The valence-band top and the gap of 1.37 eV are DD-RSH-CAM's by our DFT code for the crystal's own cell, whose atoms were relaxed likewise, but on a k-mesh and with its symmetry kept. That widened the gap by 0.02 eV. DD-RSH-CAM's share of exact exchange falls from 100% at short range to 7% at long range, which is the inverse of the crystal's electronic permittivity, and is half way between at 0.4 Å.", "At each structure's end our DFT code searched for a lower electronic state, with the net spin free. The atoms were held in that search, so it can miss a state that is lower only once they have moved. For the states that count it found none more than 0.03 eV lower.", "With r²SCAN+rVV10, VASP also relaxed the states that are stable or nearly so in a larger supercell, of 120 atoms whose images lie 16.7 Å apart, and corrected them likewise. That changed their energies by −0.02 eV at +1, 0.00 eV at 0 and +0.01 eV at −1. In that cell they and the perfect crystal were last relaxed with four k-points in place of one, which by itself changed their energies by up to 0.01 eV, except that a state with a trapped or a widely spread carrier kept one, and takes that change from a state without it. DD-RSH-CAM wasn't run in that cell, and its energies at those charges are given the same changes. Any other charge takes the change of the nearest one that was repeated.", "As the Fermi level rises through the gap, the defect's charge goes from +1 to −1. (+1/−1) lies 0.47 eV above the valence-band top and 0.90 eV below the conduction-band bottom. It takes more than one electron at once (negative U), and there the charge 0 lies 0.10 eV higher.", "Counting from the valence-band top, the study from r²SCAN+rVV10's energies, in HSE06's gap of 1.4 eV, has (+1/−1) at 0.48 eV. That puts (+1/−1) 0.93 eV below HSE06's conduction-band bottom. Not all of that study's levels are settled.", "At a charge of −1, it has 5 Se at 2.73 to 3.05 Å, where Sb had 5 Se at 2.57 to 2.98 Å. At a charge of +1, it has 5 Se at 2.53 to 2.75 Å, where Sb had 5 Se at 2.57 to 2.98 Å, and lies 0.5 Å off the site.", "The defect's own relaxation in DD-RSH-CAM gained 0.01 eV at +1, 0.01 eV at 0 and 0.01 eV at −1.", "The following capture's numbers are only for information, and aren't settled, since one of its two states isn't counted as stable. At a charge of 0 the defect can capture an electron from the conduction-band bottom, which frees 1.00 eV. The atoms then move, by 5.9 amu^½ Å in mass-weighted distance, and give 0.40 eV to phonons, so the emission peaks at 0.60 eV. Of that relaxation, 0.10 eV is the correction for the cell's size, mostly for the ions' polarisation beyond it. The motion and its forces are only those within the cell. By the forces that set off that motion, the phonons' mean energy is 16 meV, and so the Huang–Rhys factor is 25. That makes the band 0.19 eV wide at half its height in the cold, and 0.34 eV at 300 K. The two states' parabolas cross 0.22 eV up, which is the classical barrier to capture without light. Any error in DD-RSH-CAM's gap passes into these energies. This capture is at the level (0/−1), 0.37 eV above the valence-band top and 1.00 eV below the conduction-band bottom. That isn't among the levels above, since the state at a charge of 0 misses being stable by 0.10 eV where it comes nearest. In that state, with one unpaired electron and 50% of the atoms' spin on one Sn and two Se, it has 5 Se at 2.62 to 2.92 Å, where Sb had 5 Se at 2.57 to 2.98 Å."]}, "run_times": ["HSE06 single point, with a search for lower states, in our DFT code, 2 runs (60 atoms): 205 to 223 s each on 8 vCPUs (AMD EPYC, Intel Xeon).", "HSE06 relaxation, with a search for lower states, in our DFT code, 4 runs (60 atoms): 258 to 741 s each on 8 vCPUs (AMD EPYC, Intel Xeon).", "HSE06 band edges of the host in our DFT code (20 atoms): 21 s on 16 vCPUs (AMD EPYC).", "HSE06 relaxation of the host's own cell in our DFT code (20 atoms): 90 s on 8 vCPUs (AMD EPYC).", "HSE06 band edges of the host in our DFT code (20 atoms): 42 s on 8 vCPUs (Intel Xeon).", "DD-RSH-CAM single point, with a search for lower states, in our DFT code, 2 runs (60 atoms): 256 to 271 s each on 8 vCPUs (AMD EPYC, Intel Xeon).", "DD-RSH-CAM relaxation, with a search for lower states, in our DFT code, 4 runs (60 atoms): 269 to 3,114 s each on 8 vCPUs (AMD EPYC, Intel Xeon).", "DD-RSH-CAM band edges of the host in our DFT code (20 atoms): 33 s on 16 vCPUs (AMD EPYC).", "DD-RSH-CAM relaxation of the host's own cell in our DFT code (20 atoms): 147 s on 8 vCPUs (AMD EPYC).", "DD-RSH-CAM band edges of the host in our DFT code (20 atoms): 92 s on 8 vCPUs (AMD EPYC).", "HSE06 single point of a reference in our DFT code, 2 runs (2 atoms): 12 to 18 s each on 8 vCPUs (AMD EPYC).", "r²SCAN+rVV10 single point, with a search for lower states, in our DFT code, 3 runs (60 atoms): 104 to 237 s each on 8 vCPUs (Intel Xeon).", "r²SCAN+rVV10 single point of a reference in our DFT code, 2 runs (2 atoms): 5 to 10 s each on 8 vCPUs (AMD EPYC, Intel Xeon)."]}